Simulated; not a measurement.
{"formula": "KNb2PS10", "space_group": "Pca2_1", "property": "band gap", "method": {"name": "HSE06, without phonons or spin–orbit coupling, but for the values that name the coupling", "program": "dft", "known_error": "In our tests on 150 semiconductors to which it gave 1 to 4 eV, HSE06 missed the measured gap by 0.3 eV on average, and was up to about 1 eV too narrow in ionic ones."}, "notes": ["HSE06's band edges were sought on its k-mesh, at points where the ground state's bands lie at or near their edges, and where its own levels pointed to a narrower gap. So a place that symmetry doesn't fix is usually taken from those bands, and is only rough.", "Coordinates of k are in the reciprocal axes of the conventional cell."], "values": {"band_gap_eV": 2.39, "gap_type": "direct", "valence_top_at": "near k = (0.34, 0.5, 0)", "conduction_bottom_at": "near k = (0.34, 0.5, 0)", "least_direct_gap_eV": 2.39, "band_gap_with_spin_orbit_eV": 2.38}, "structure": {"cell": {"a": 13.027, "b": 7.484, "c": 13.308}, "sites": [["K", "4a", 0.1183, 0.002, 0], ["Nb", "4a", 0.0249, 0.5521, 0.2346], ["Nb", "4a", 0.1842, 0.5722, 0.7356], ["P", "4a", 0.1608, 0.9028, 0.3128], ["S", "4a", 0.0327, 0.8966, 0.222], ["S", "4a", 0.0503, 0.6329, 0.8717], ["S", "4a", 0.0539, 0.6548, 0.6076], ["S", "4a", 0.0996, 0.397, 0.5971], ["S", "4a", 0.1082, 0.3795, 0.867], ["S", "4a", 0.1504, 0.0869, 0.4187], ["S", "4a", 0.1683, 0.6414, 0.3669], ["S", "4a", 0.1708, 0.5552, 0.1055], ["S", "4a", 0.1756, 0.3394, 0.2002], ["S", "4a", 0.2065, 0.9153, 0.7301]], "relaxed_in": "r²SCAN+rVV10", "starting_structure": "a calculated one from the Materials Project"}, "ground_state": {"method": "r²SCAN+rVV10", "program": "dft", "energy_above_hull_meV_per_atom": 0, "band_gap_eV": 1.64, "magnetic_order": "none"}, "notes_on_the_results": {"notes": ["The valence bands are as high at the zone-boundary point k = (0.5, 0, 0), to within 0.01 eV.", "The gap with spin–orbit coupling is HSE06's, less the 0.01 eV that the coupling takes from the gap in r²SCAN on this structure."]}, "run_times": {"this_property": ["HSE06 single point with band energies (56 atoms, 4 k-points, bands at 8 k-points): 2.7 min on 32 vCPUs (Intel Xeon).", "r²SCAN single point, 2 runs (56 atoms): 36 s (12 k-points) and 57 s (45 k-points) on 16 vCPUs (Intel Xeon).", "r²SCAN single point with band energies, 3 runs (56 atoms, 12 k-points): from 63 s (bands at 47 k-points) to 2.6 min (bands at 37 k-points) on 16 vCPUs (Intel Xeon), summing to 4.8 min.", "r²SCAN+SOC single point with band energies (56 atoms, 12 k-points, with a search for the band edges over many further k-points): 15 min on 16 vCPUs (Intel Xeon).", "Together these used 7.1 vCPU-hours.", "Of these, the runs added for a study of the band edges with spin–orbit coupling (methods run: r²SCAN, r²SCAN+SOC) used 5.7 vCPU-hours.", "A calculation may also rest on runs that weren't added for it."]}}